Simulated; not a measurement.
{"formula": "Pt6CuGa", "space_group": "P4/mmm", "property": "orbital make-up of the electronic states", "method": {"name": "r²SCAN, with Löwdin's projections of the states", "program": "our DFT code", "known_error": "In our tests on 61 crystals, our DFT code and VASP agreed within 0.05 eV on a centre and 1 point on a share nine times in ten, but another choice of orbitals often changes a share by 10 to 60% of itself, and typically moves a centre by 0.1 eV, or by 0.3 for an early metal's d and 0.7 for a metal's p."}, "notes": ["Our DFT code projects the states on free atoms' orbitals, made orthogonal by Löwdin's method, and our own script averages over energy, so counts and shares are approximate.", "A shell's centre is the mean energy of the middle 80% of its filled states, over all its element's atoms, and its marks are the means around their 10% and 90% points. Its count includes its share of the bonds, so a formally empty shell has one too.", "Energies are from the Fermi level, and states are counted down to −12 eV, or −17 for Ga 4s and Ga 4p. A shell may have gaps between its marks, so its centre is a mean and needn't be a level. Weight in a distant band can pull a mark far out, and the centre too.", "Densities of states are of both spins, and are converged to about 5%, except beside narrow peaks and in dips. Those at the Fermi level are averaged over about 0.1 eV, so beside a steep edge they take in its tail.", "The rest of the states lies in shells that aren't named, such as most elements' outer s, or in no orbital, as between the atoms. Most metals' empty p shells aren't projected on, so their neighbours' counts and shares take in part of that weight.", "These states are calculated without spin–orbit coupling, which would split Pt 5d."], "structure": {"cell": {"a": 3.893, "c": 7.752}, "sites": [["Pt", "1a", 0, 0, 0], ["Pt", "1b", 0, 0, 0.5], ["Pt", "4i", 0, 0.5, 0.2489], ["Cu", "1c", 0.5, 0.5, 0], ["Ga", "1d", 0.5, 0.5, 0.5]], "relaxed_in": "r²SCAN", "starting_structure": "a calculated one from the Alexandria database"}, "values": {"filled_shells": {"Pt 5d": {"electrons_per_atom": 9.0, "centre_eV": -3.47, "lower_mark_eV": -6.0, "upper_mark_eV": -1.0}, "Cu 3d": {"electrons_per_atom": 9.7, "centre_eV": -2.31, "lower_mark_eV": -4.1, "upper_mark_eV": -1.0}, "Ga 4s": {"electrons_per_atom": 1.2, "centre_eV": -7.48, "lower_mark_eV": -10.0, "upper_mark_eV": -1.1}, "Ga 4p": {"electrons_per_atom": 2.2, "centre_eV": -5.07, "lower_mark_eV": -7.9, "upper_mark_eV": -1.7}}, "states_at_the_fermi_level_per_eV_per_atom": 0.98, "mean_states_per_eV_per_atom_in_ranges_from_the_fermi_level": {"−1.5 to 0 eV": 1.13, "−0.3 to 0 eV": 0.82, "0 to 0.3 eV": 0.91, "0 to 1.5 eV": 0.37}, "shares_at_the_fermi_level_percent": {"Pt 5d": 73, "Cu 3d": 6, "Ga 4s": 4, "Ga 4p": 2, "the rest": 15}, "states_at_the_fermi_level_per_eV_per_atom_of_its_element": {"Pt 5d": 0.96, "Cu 3d": 0.49, "Ga 4s": 0.31, "Ga 4p": 0.14}}, "ground_state": {"method": "r²SCAN", "program": "our DFT code", "energy_above_hull_meV_per_atom": 40, "magnetic_order": "none"}, "notes_on_the_results": {"notes": ["Within 1.5 eV of the Fermi level the density of states, per eV and atom and averaged over about 0.1 eV, is highest (1.80) at −1.15 eV. Within 1.5 eV of the Fermi level it is lowest (0.085) at +1.15 eV."]}, "run_times": {"this_property": ["Our DFT code, r²SCAN single point with density of states (8 atoms, 405 k-points, 2,601-point k-mesh for the density of states): 10 s on 16 vCPUs (AMD EPYC)."]}}